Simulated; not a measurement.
{"formula": "Ba2InIrO6", "space_group": "Fm-3m", "property": "surface energy and work function", "of": {"face": "(1 0 0)", "terminations": ["O, with 2 Ba at 0.08 Å beneath it as cut", "InIrO4, with O at 1.97 Å beneath it as cut"]}, "method": {"name": "r²SCAN on a slab", "program": "dft", "known_error": "In our r²SCAN tests on four faces of Fe and Ni, work functions were 0.25 to 1.0 eV too low, and Fe's mean surface energy matched measurement; other magnets' are untested."}, "notes": ["The slab was started in the crystal's magnetic order, and no other was tried at the face.", "The surface stress is rough: in our test on one face of a metal, it went from 0.8 to 1.9 N/m with the mesh and the thickness.", "The moments are sizes, for each element's outermost atoms, however deep those lie. Each is within a sphere whose radius is about 0.4 of its atom's shortest bond, so a change in that bond at the face changes the value by that alone.", "The cut breaks 23.6 Ba–O (2.91 Å), 3.0 In–O (2.14 Å) and 3.0 Ir–O (1.97 Å) bonds per nm², for the two new faces together.", "The slab's two sides differ, so its energy and stress are their means, and any pair of numbers is in the order of the terminations.", "The slab is bare and stoichiometric. A learned potential (PET-OMat) chose its cut and starting positions, from which r²SCAN relaxed it, with its middle held. A reconstruction may have been missed, and no other thickness was tried.", "The values leave out spin–orbit coupling.", "The remaining notes are on the crystal's structure and ground state.", "Without a U, r²SCAN can turn an insulating oxide or halide with moments into a metal.", "The magnetic orders were compared without spin–orbit coupling, which is strong on Ir, and can change which is lowest.", "r²SCAN can give a metal moments that are too large, or that the real one lacks, and can choose the wrong order."], "caution": "The crystal's structure or ground state is in some doubt; see the notes after the results.", "structure": {"cell": {"a": 8.226}, "sites": [["Ba", "8c", 0.25, 0.25, 0.25], ["In", "4a", 0, 0, 0], ["Ir", "4b", 0.5, 0.5, 0.5], ["O", "24e", 0.2601, 0, 0]], "relaxed_in": "r²SCAN", "starting_structure": "a calculated one from the Alexandria database", "slab": {"atoms": 30, "thickness_A": 12.3, "surface_cell": {"a": 5.82, "b": 5.82, "gamma": 90.0}}}, "values": {"mean_surface_energy_J_per_m2": 1.19, "work_function_eV": [2.41, 4.55], "mean_tensile_surface_stress_averaged_over_directions_N_per_m": 1.5, "outer_atoms_move_out_from_slab_middle_A": [{"O": 0.0}, {"In": 0.02, "Ir": -0.07, "O": -0.08}], "moment_within_spheres_of_topmost_atoms_μB": [{"Ir": 0.8}, {"Ir": 0.69}], "their_moment_within_spheres_in_the_crystal_μB": [{"Ir": 0.82}, {"Ir": 0.82}]}, "ground_state": {"method": "r²SCAN", "program": "dft", "energy_above_hull_meV_per_atom": 0, "magnetic_order": "ferromagnetic", "kind_of_order_is_decided_in_this_method": false}, "notes_on_the_results": {"notes": ["The remaining notes are on the crystal's structure and ground state.", "Learned potentials relaxed some other structures of this formula and put them higher, and DFT didn't calculate them, so one may still be lower.", "The magnetic order is undecided, since the lowest states are too close to rank with confidence.", "The Ir ions lie on a symmetry axis and, by a rough count from the net moment, may have their d level partly filled. Uniform strains that split it led to no clearly lower state, but no run started from a Jahn–Teller distortion that alternates from ion to ion. So r²SCAN could have missed a gap that needs such a distortion, or an order of the orbitals or charges.", "Spin–orbit coupling takes the ground state's density of states at the Fermi level from 0.41 to 0.22 per eV per atom.", "By the formula's charges, its Ir has four 5d electrons, and in an octahedron spin–orbit coupling usually leaves such an ion with no moment (J = 0). So the real crystal may well have no moments on Ir, and no order of them. In our tests K₂OsBr₆ and Ba₂YIrO₆ kept their moments even with the coupling, though both are really non-magnetic (Warzanowski et al., doi:10.1103/PhysRevB.108.125120, 2023; and Hammerath et al., arXiv:1707.06027, 2017)."]}, "run_times": {"this_property": ["The learned potential PET-OMat, first guess at the structure, which DFT may not use (10 atoms): 13 s on 4 vCPUs (Intel Xeon).", "The learned potential PET-OMat, screening and relaxations of candidate slabs, 3 runs (at most 96 atoms): from 63 s (1 face) to 6.9 min (8 faces) on 16 vCPUs (AMD EPYC), summing to 9.4 min.", "r²SCAN relaxation in a fixed cell, 4 runs (spin-polarised, cell with vacuum): from 57 s (30 atoms, 49 k-points, 5 steps) to 9.1 min (60 atoms, 28 k-points, 6 steps) on 16 vCPUs (Intel Xeon), summing to 14 min.", "r²SCAN single point, 8 runs (spin-polarised): from 65 s (10 atoms, 1,600 k-points) to 4.5 min (60 atoms, 60 k-points, cell with vacuum) on 16 vCPUs (Intel Xeon), summing to 19 min.", "Together these used 11 vCPU-hours.", "These runs were for 4 cuts of its faces together."]}}